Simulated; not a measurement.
{"formula": "CaIrF6", "space_group": "R-3", "property": "relaxed structure and formation energy", "method": {"name": "r²SCAN", "program": "Our DFT code, and our DFT code for spin–orbit coupling, in r²SCAN's locally collinear form", "known_error": "On oxides and halides in our tests, it missed measured formation enthalpies by 0.07 eV per atom and volumes by 1% on average. Its competing phases and elements may have used any of our builds. Put on one zero, their energies agreed within 0.13 meV per atom in nine of ten, but about one magnetic run in fifty ended in another state."}, "notes": ["The values with spin–orbit coupling rest on a further run, with no atom moved and the spins started along c. All the others leave it out. In our tests on six compounds, our DFT code and VASP differed by 0.01 eV per atom on average in the coupling's effect on the formation energy.", "The hull is built from a list of measured and predicted phases of these elements, in the same method. Most of those were relaxed by a learned potential and then loosely by DFT, which in a few left the potential's cell as it was.", "In our tests the cohesive energies of 22 transition metals missed by 0.4 eV per atom on average, and a compound carries its elements' errors in proportion.", "The formation energy is relative to fcc Ca, fcc Ir and F₂ molecules.", "Our list of phases has no other structure of this formula, so none was compared.", "The magnetic orders were compared without spin–orbit coupling, which is strong on Ir, and can change which is lowest.", "r²SCAN can choose the wrong magnetic order, or give one to a crystal that really has none."], "caution": "Some of these results are doubtful; see the notes after them.", "values": {"formation_energy_eV_per_atom": -2.643, "energy_above_hull_meV_per_atom": 0, "cohesive_energy_eV_per_atom": 4.45, "band_gap_eV": 0.47, "gap_is_direct": false, "least_direct_gap_eV": 0.59, "density_g_per_cm3": 4.81, "volume_Å3_per_atom": 14.95, "magnetic_order": "ferromagnetic", "kind_of_order_is_decided_in_this_method": false, "net_moment_μB_per_formula_unit": 1.0, "formation_energy_with_spin_orbit_eV_per_atom": -2.687, "band_gap_with_spin_orbit_eV": 0.7, "dimensions_of_bonding": 3, "is_polar": false, "nearest_neighbours_Å": {"Ir–F": 1.94, "Ca–F": 2.26}, "neighbours": {"Ca": "6 F at 2.26 Å [CaF₆ octahedron]", "Ir": "6 F at 1.94 Å [IrF₆ octahedron]", "F": "1 Ir at 1.94 Å and 1 Ca at 2.26 Å"}, "shortest_distances_of_other_pairs_Å": {"Ca–Ir": 3.93}, "lowest_mixture_of_other_formulas": [{"formula": "CaF2", "space_group": "Fm-3m", "share_of_atoms": 0.375, "formation_energy_eV_per_atom": -4.245, "structure_is_from": "the Materials Project"}, {"formula": "IrF3", "space_group": "R-3c", "share_of_atoms": 0.333, "formation_energy_eV_per_atom": -1.534, "structure_is_from": "the Materials Project"}, {"formula": "IrF6", "space_group": "Pnma", "share_of_atoms": 0.292, "formation_energy_eV_per_atom": -1.634, "structure_is_from": "the Materials Project"}], "energy_above_that_mixture_meV_per_atom": -63}, "structure": {"cell": {"a": 5.29, "c": 14.804}, "sites": [["Ca", "3a", 0, 0, 0], ["Ir", "3b", 0, 0, 0.5], ["F", "18f", 0.0325, 0.3752, 0.2441]], "relaxed_in": "r²SCAN", "before_relaxation": {"source": "a calculated one, made by putting other elements into a structure from the Materials Project or the Crystallography Open Database and relaxing it with the learned potential PET-OMat", "space_group": "R-3", "cell": {"a": 5.647, "c": 14.913}, "sites": [["Ca", "3a", 0, 0, 0], ["Ir", "3b", 0, 0, 0.5], ["F", "18f", 0.0277, 0.4154, 0.2435]]}}, "notes_on_the_results": {"notes": ["DFT reaches this structure both by itself and after a learned potential has taken the relaxation's first steps. No distortion of lower symmetry was looked for, except any that an order of spins or orbitals brings, so the crystal may be unstable against one.", "The lowest orders that were compared lie within 1 meV per magnetic atom of each other, so in this method the crystal would order only below about 10 K, if at all, unless other pairs of spins couple more strongly.", "Through its 6 F, Ca shares corners with 6 Ir. Through its 6 F, Ir shares corners with 6 Ca.", "The magnetic order is undecided, since the lowest states are too close to rank with confidence.", "The gap depends on the order: in r²SCAN and on the same k-points, another state, with opposed spins and no net moment, has a gap that is 0.09 eV wider.", "The band gap is indirect, from the zone-boundary point k = (0, 0, 1.5) to Γ. Both edges of the gap belong to the minority spin. The least direct gap within one spin lies at the zone-boundary point k = (0.5, 0, 0.5). Here k is in the reciprocal axes of the conventional cell.", "Without a U, the gap in r²SCAN of a compound with moments on an open d shell can be several times too narrow.", "Spin–orbit coupling takes its largest spin moment from 0.53 to 0.09 μB.", "The two runs' gaps are 0.73 eV with the coupling and 0.49 eV without it, and the gap that is given adds that change to the ground state's own.", "With spin–orbit coupling, Ir's spin density can point many ways within each atom, and r²SCAN has no unique form for that. The run with it takes the locally collinear form, which follows the spin's direction at each point. The gap and Ir's spin can depend strongly on that choice, and on the code. The projected form, which is our DFT code's default and takes only the spin along one axis, tends to give narrower gaps, and the multicollinear form wider ones. None is known to be the most accurate. We haven't tested this form's energies or densities of states against another code."]}, "run_times": {"relaxation_and_ground_state": ["Our DFT code, r²SCAN single point, 9 runs: from 8 s (8 atoms, 98 k-points, spin-polarised) to 17 s (8 atoms, 7×7×7 k-mesh, spin-polarised) on 4 vCPUs, summing to 95 s.", "Our DFT code, r²SCAN single point, 3 runs (16 atoms, spin-polarised): from 10 s (100 k-points, light settings) to 22 s (200 k-points) on 16 vCPUs (AMD EPYC), summing to 43 s.", "Our DFT code, r²SCAN relaxation (8 atoms, 196 k-points, spin-polarised, 7 steps): 9 s on 16 vCPUs (AMD EPYC).", "Our DFT code, r²SCAN relaxation, 2 runs (8 atoms, spin-polarised): 7 s (98 k-points, 2 steps) and 16 s (4×4×4 k-mesh, 8 steps) on 4 vCPUs (AMD EPYC).", "Our DFT code, r²SCAN single point with band energies, 2 runs (8 atoms, 400 k-points, spin-polarised): 10 s (bands at 28 k-points) and 13 s (bands at 172 k-points) on 16 vCPUs (AMD EPYC).", "Our DFT code, r²SCAN single point with band energies (8 atoms, 100 k-points, bands at 13 k-points, spin-polarised): 18 s on 4 vCPUs (Intel Xeon).", "Our DFT code, r²SCAN+SOC single point with band energies (8 atoms, 100 k-points, bands at 13 k-points, with a search for the band edges over many further k-points): 90 s on 4 vCPUs (Intel Xeon).", "Together these used 35 vCPU-minutes."]}}